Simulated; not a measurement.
{"formula": "K2PtBr6", "space_group": "Fm-3m", "property": "orbital make-up of the electronic states", "method": {"name": "r²SCAN+rVV10, with Löwdin's projections of the states", "program": "our DFT code", "known_error": "In our tests on 61 crystals, our DFT code and VASP agreed within 0.05 eV on a centre and 1 point on a share nine times in ten, but another choice of orbitals often changes a share by 10 to 60% of itself, and typically moves a centre by 0.1 eV, or by 0.3 for an early metal's d and 0.7 for a metal's p."}, "notes": ["Our DFT code projects the states on free atoms' orbitals, made orthogonal by Löwdin's method, and our own script averages over energy, so counts and shares are approximate.", "A shell's centre is the mean energy of the middle 80% of its filled states, over all its element's atoms, and its marks are the means around their 10% and 90% points. Its count includes its share of the bonds, so a formally empty shell has one too.", "Energies are from the valence-band top, and states are counted down to −12 eV, or −17 for K 3p and Br 4p. A shell may have gaps between its marks, so its centre is a mean and needn't be a level. Weight in a distant band can pull a mark far out, and the centre too.", "The shares of the highest filled and the lowest empty state are means over any states that are degenerate with them. Those within 0.3 eV can differ, since a flatter band nearby can outweigh that state.", "The rest of the states lies in shells that aren't named, such as most elements' outer s, or in no orbital, as between the atoms. Most metals' empty p shells aren't projected on, so their neighbours' counts and shares take in part of that weight.", "These states are calculated without spin–orbit coupling, which would split Br 4p and Pt 5d.", "The remaining notes are on the crystal's structure and ground state.", "In our tests on compounds of Rh, Ir, Pd, Pt or Au with oxygen or a halogen, the gap in r²SCAN+rVV10 was typically 30 to 50% narrower than HSE06's, which may itself be too wide."], "structure": {"cell": {"a": 10.227}, "sites": [["K", "8c", 0.25, 0.25, 0.25], ["Pt", "4a", 0, 0, 0], ["Br", "24e", 0.2422, 0, 0]], "relaxed_in": "r²SCAN+rVV10", "starting_structure": "a measured one from the Crystallography Open Database"}, "values": {"filled_shells": {"K 3p": {"electrons_per_atom": 6.0, "centre_eV": -12.32, "lower_mark_eV": -12.4, "upper_mark_eV": -12.3}, "Pt 5d": {"electrons_per_atom": 8.3, "centre_eV": -3.42, "lower_mark_eV": -4.7, "upper_mark_eV": -0.6}, "Br 4p": {"electrons_per_atom": 5.4, "centre_eV": -1.68, "lower_mark_eV": -4.3, "upper_mark_eV": -0.4}}, "shares_within_0.3_eV_of_the_valence_band_top_percent": {"Br 4p": 94, "Pt 5d": 6}, "shares_within_0.3_eV_of_the_conduction_band_bottom_percent": {"Br 4p": 54, "Pt 5d": 39, "the rest": 7}, "shares_of_the_highest_filled_state_percent": {"Br 4p": 100}, "shares_of_the_lowest_empty_state_percent": {"Br 4p": 51, "Pt 5d": 41, "the rest": 8}}, "ground_state": {"method": "r²SCAN+rVV10", "program": "our DFT code", "energy_above_hull_meV_per_atom": 0, "magnetic_order": "none"}, "notes_on_the_results": {"notes": ["The highest energy at which K 3p holds most of the states is −12.27 eV, and the next band begins 6.85 eV above that."]}, "run_times": {"this_property": ["Our DFT code, r²SCAN+rVV10 single point with density of states (9 atoms, 5×5×5 k-mesh, 10×10×10 k-mesh for the density of states): 8 s on 16 vCPUs (AMD EPYC)."]}}